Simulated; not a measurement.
{"property": "formation energy and charge levels of a defect in a 2D semiconductor or insulator", "host": "monolayer WSi₂N₄ (MoSi₂N₄ type (α₁))", "formula": "WSi2N4", "defect": "an interstitial of N inside the layer", "symbol": "N_i", "series": ["Interstitials in monolayer WSi₂N₄, with what is put in changing", "Monolayers with N as an interstitial, with the host changing"], "method": "Plane-wave PAW DFT in our DFT code, on a free-standing monolayer that repeats only in its plane, with no symmetry and no vibrations. r²SCAN+rVV10 made 105 rough relaxations in a cell of 112 sites at one k-point, from different sites, remade bonds, random moves and net spins, and from the lowest neutral shapes among 120 relaxations in the learned potential PET-MAD and in another. r²SCAN+rVV10 relaxed the lowest few at each charge in the main cell of 252 sites at Γ, and HSE06, which has no dispersion here, relaxed the lowest few of those, and each charge's shape at the next. r²SCAN+rVV10 also tried HSE06's lowest. rev-vdW-DF2 relaxed only r²SCAN+rVV10's lowest, or failing that HSE06's. Each of these three functionals has its own lattice, which is held. Forces were brought under 0.025 eV/Å. The charges from −2 to +2 were tried. The screened hybrid is a single point on HSE06's structure. It is r²SCAN with a share of exact exchange that follows the sheet's calculated screening, from 11% at short range to 100% at long range. Spin–orbit coupling is only in the values that name it, which are single points with any moment along the normal. Each listed charge's lowest state in the main cell was tested by our DFT code's search for lower electronic states. A charged cell is corrected to a lone defect by our own form of the dielectric-slab correction (after Komsa and others, Phys. Rev. X 4, 031044), with r²SCAN+rVV10's static polarisabilities and the far atoms' potentials.", "lab_check_and_known_error": "This kind missed its lab check for levels, sites and ionisation energies, and passed it for the type of doping. The levels were measured by tunnelling in Mo and W dichalcogenides on substrates, while these sheets are free, and are themselves uncertain by 0.1 to 0.35 eV. With spin–orbit shifts added, HSE06's one-electron levels missed 21 measured depths by 0.30 eV on average (14% of the gap, against a mark of 10%), mostly by being shallower, and ordered 87% of clearly different pairs rightly. Its charge transition levels missed 12 by 0.29 eV (15%), the screened hybrid's by 0.27 (14%), and both ordered only 55% rightly. HSE06 had the measured type of doping in 24 of 26 cases, and the site, shape or spin in 10 of 14, some of them measured on thicker crystals, and two hosts' ionisation energies missed by 3% on average. Before doubtful measurements were set aside those were 25 of 29, 10 of 15 and, for three hosts, 6%. No formation energy was checked against a measurement. In r²SCAN+rVV10, and mostly in Mo and W dichalcogenides, a cell about twice as large moved formation energies and levels by 0.02 eV on average (under 1% of the mean energy or gap), though a shallow carrier's can move by 0.2. In that functional VASP repeated 49 formation energies to 0.02 eV on average (0.7% of their mean size), and 99 levels to under 0.01 eV (0.3% of the gap). In 59 cases from across this kind, a search with three times the starts found an HSE06 state that was over 0.1 eV lower (4% of a typical gap) at 10 of 195 charges, by up to 0.85 eV, though at none in a Mo or W dichalcogenide.", "definitions": "A defect counts as named while its guests stay near their sites and no other atom leaves its own by most of a bond. Other defects of the same atoms, such as swaps, weren't searched in full. Charge transition levels are thermodynamic, between the lowest shapes and spins found at each charge, and include the weakly screened energy of charging a sheet in vacuum. Of the band gaps, only the screened hybrid's and G₀W₀'s have that energy too, so a level just beyond another method's edge (a negative depth) can be inside a free sheet's gap. The screened hybrid's depths can be a few tenths of an eV too large, as its gap is mostly wider than G₀W₀'s and lacks spin–orbit coupling. A substrate or a dielectric would narrow the gap, and make donors and acceptors shallower. A carrier spreads over the cell if its mean weight on the outer half of the atoms is over 60% of that on all. A charge that is only such a carrier isn't counted, and a method that doesn't hold a charge has no value for its levels. A defect that is positive at mid-gap acts as a donor, and one that is negative as an acceptor, while a neutral one may still be a deep trap. There two charges are given where a level lies within 0.1 eV, and a neutral defect's spread carrier counts as given up. The screening length is 2π times the in-plane polarisability. One-electron levels are Kohn–Sham eigenvalues above that method's valence band, aligned by the far atoms with no charge correction. They're among the ten bands on either side of the last filled one, less those that spread over the cell. Without spin or spin–orbit coupling each holds two electrons. HSE06's solid reservoirs have r²SCAN+rVV10's cells, which are scaled to its own minimum unless they hold layers, chains or molecules. In a limit that is rich in one of the host's elements, the monolayer sets the other's, and no further compound is considered. A method in which the monolayer is unstable against its elements has no such limits. Heights count from the bent sheet, and nearest atoms are in Å from the defect's middle, with z along the normal. Moments are Hirshfeld's. A small v is a vacancy.", "notes": ["In HSE06 and r²SCAN+rVV10 neutral N_i is metastable, since the same atoms are lower as another defect, which is described at the end. No barrier between them was calculated, and no other neutral value is of that form.", "N_i(-2) fits the model of its charge poorly, so its correction is less sure.", "In r²SCAN+rVV10 the level to the charge +2 lies well inside the valence band, and isn't listed.", "In HSE06 the charge +1 is stable over less than 0.15 eV, which is within the method's error."], "host_values": {"lattice_constants_Å": {"HSE06": [2.889], "r²SCAN+rVV10": [2.892], "rev-vdW-DF2": [2.907]}, "bonds_in_HSE06_Å": {"Si–N": [1.73, 1.74], "W–N": [2.08]}, "band_gap_eV": {"HSE06": 2.64, "screened hybrid": 3.26, "r²SCAN+rVV10": 2.24, "rev-vdW-DF2": 2.08, "r²SCAN+rVV10 with spin–orbit coupling": 2.23, "G₀W₀ from r²SCAN, on HSE06's structure": 3.07}, "valence_band_from_the_vacuum_eV": {"HSE06": -5.48, "screened hybrid": -5.79, "r²SCAN+rVV10": -5.22, "rev-vdW-DF2": -5.35, "r²SCAN+rVV10 with spin–orbit coupling": -5.22}, "static_screening_length_in_r²SCAN+rVV10_Å": 46.8, "formation_energy_eV_per_formula_unit": {"HSE06": -7.08, "r²SCAN+rVV10": -7.95, "rev-vdW-DF2": -7.24}}, "formation_energy_when_neutral_eV": {"caution": "Some of these results are doubtful; see the notes after them.", "from N₂ gas": {"HSE06": 6.38, "r²SCAN+rVV10": 6.09, "rev-vdW-DF2": 5.77}, "notes_on_the_results": {"caution": ["At the charge 0 the same atoms were 1.5 eV lower as another defect, in HSE06, which isn't counted."]}}, "energy_released_as_the_free_neutral_atom_joins_the_sheet_eV": {"HSE06": -1.48, "r²SCAN+rVV10": -1.29, "rev-vdW-DF2": -0.61}, "charge_with_the_Fermi_level_at_mid_gap": {"HSE06": "-1", "screened hybrid": "-1", "r²SCAN+rVV10": "-1", "rev-vdW-DF2": "-1"}, "charges_stable_within_the_gap": {"HSE06": [1, 0, -1], "screened hybrid": [1, 0, -1]}, "charge_transition_levels": [{"transition": "(+1/0)", "caution": "Some of these results are doubtful; see the notes after them.", "from_the_vacuum_eV": {"HSE06": -5.4, "screened hybrid": -5.39, "r²SCAN+rVV10": -5.35, "rev-vdW-DF2": -5.48, "r²SCAN+rVV10 with spin–orbit coupling": -5.34}, "above_the_valence_band_eV": {"HSE06": 0.08, "screened hybrid": 0.4, "r²SCAN+rVV10": -0.13, "rev-vdW-DF2": -0.13, "r²SCAN+rVV10 with spin–orbit coupling": -0.12}, "below_the_conduction_band_eV": {"HSE06": 2.56, "screened hybrid": 2.86, "r²SCAN+rVV10": 2.37, "rev-vdW-DF2": 2.21, "r²SCAN+rVV10 with spin–orbit coupling": 2.35}, "notes_on_the_results": {"caution": ["At the charge +1 the same atoms were 0.2 eV lower as another defect, in r²SCAN+rVV10's rough search, which isn't counted. At the charge 0 the same atoms were 1.5 eV lower as another defect, in HSE06, which isn't counted."]}}, {"transition": "(0/-1)", "caution": "Some of these results are doubtful; see the notes after them.", "from_the_vacuum_eV": {"HSE06": -4.48, "screened hybrid": -4.38, "r²SCAN+rVV10": -4.38, "rev-vdW-DF2": -4.65, "r²SCAN+rVV10 with spin–orbit coupling": -4.38}, "above_the_valence_band_eV": {"HSE06": 1.0, "screened hybrid": 1.41, "r²SCAN+rVV10": 0.83, "rev-vdW-DF2": 0.7, "r²SCAN+rVV10 with spin–orbit coupling": 0.83}, "below_the_conduction_band_eV": {"HSE06": 1.63, "screened hybrid": 1.85, "r²SCAN+rVV10": 1.41, "rev-vdW-DF2": 1.38, "r²SCAN+rVV10 with spin–orbit coupling": 1.39}, "notes_on_the_results": {"caution": ["At the charge 0 the same atoms were 1.5 eV lower as another defect, in HSE06, which isn't counted. At the charge -1 the same atoms were 1.7 eV lower as another defect, in r²SCAN+rVV10's rough search, which isn't counted."]}}, {"transition": "(-1/-2)", "caution": "Some of these results are doubtful; see the notes after them.", "from_the_vacuum_eV": {"HSE06": -2.26, "screened hybrid": -2.39, "r²SCAN+rVV10": -2.5, "rev-vdW-DF2": -2.72, "r²SCAN+rVV10 with spin–orbit coupling": -2.51}, "above_the_valence_band_eV": {"HSE06": 3.22, "screened hybrid": 3.4, "r²SCAN+rVV10": 2.72, "rev-vdW-DF2": 2.62, "r²SCAN+rVV10 with spin–orbit coupling": 2.7}, "below_the_conduction_band_eV": {"HSE06": -0.58, "screened hybrid": -0.14, "r²SCAN+rVV10": -0.47, "rev-vdW-DF2": -0.55, "r²SCAN+rVV10 with spin–orbit coupling": -0.48}, "notes_on_the_results": {"caution": ["At the charge -1 the same atoms were 1.7 eV lower as another defect, in r²SCAN+rVV10's rough search, which isn't counted."]}}], "agreement_of_the_methods": "HSE06, r²SCAN+rVV10 and rev-vdW-DF2 agree on the sign of the formation energy from the elements, and span 0.61 eV, or 10% of the largest. HSE06, screened hybrid, r²SCAN+rVV10 and rev-vdW-DF2 agree on its charge at mid-gap. From the vacuum, the 4 functionals' (+1/0) levels span 0.13 eV, or 5% of HSE06's gap. From the vacuum, the 4 functionals' (0/-1) levels span 0.27 eV, or 10% of HSE06's gap. From the vacuum, the 4 functionals' (-1/-2) levels span 0.46 eV, or 17% of HSE06's gap.", "states": [{"charge": 1, "method": "HSE06", "net_spin_μB": 0, "structure": "One N lies 1.38 Å from the sheet's middle plane, with 1 N at 1.30 Å, 1 Si at 1.91 Å and 3 W at 1.93, 2.24 and 2.79 Å. Of the host's atoms, these have drawn apart: N–W from 2.08 to 2.79 Å.", "Bader_charges_e": ["N -0.94"], "one_electron_levels_in_the_gap_eV": {"HSE06": ["1.22: empty, 60% on N, 34% on W, 6% on Si"], "r²SCAN+rVV10 with spin–orbit coupling": ["0.70 (×2): empty"]}, "charge_correction_eV": 1.1, "nearest_atoms": ["N 0.00 0.00 -1.40", "N 0.66 -1.12 -1.42", "Si 0.40 -0.55 -3.19", "W -1.22 0.32 0.06", "W 1.79 0.26 -0.08", "N -1.16 2.00 -1.24", "N 0.38 1.15 -3.64", "N 1.79 1.95 -1.30", "N -2.59 -0.56 -1.21", "N 0.32 -0.58 1.19", "N -1.09 -1.40 -3.47", "Si -1.08 1.94 -3.00", "W 0.33 -2.36 0.05", "Si -2.54 -0.56 -2.96", "W 0.33 2.79 -0.02", "Si 1.80 1.96 -3.06"], "next_states_found": [{"higher_by_eV": {"HSE06": 0.08}, "net_spin_μB": 0, "structure": "One N lies 1.86 Å from the sheet's middle plane, with 1 N at 1.29 Å, 1 Si at 1.70 Å and 1 W at 2.05 Å. Of the host's atoms, these have drawn apart: N–Si from 1.73 to 2.54 Å."}, {"higher_by_eV": {"HSE06": 0.44}, "net_spin_μB": 2, "structure": "One N lies 2.06 Å from the sheet's middle plane, with 1 N at 1.25 Å, 1 Si at 1.69 Å and 1 W at 2.43 Å. Of the host's atoms, these have drawn apart: N–Si from 1.73 to 2.68 Å."}]}, {"charge": 0, "method": "HSE06", "net_spin_μB": 1, "structure": "One N lies 2.20 Å from the sheet's middle plane, with 1 N at 1.28 Å, 1 Si at 1.65 Å and 1 W at 2.63 Å. Of the host's atoms, these have drawn apart: N–Si from 1.73 to 2.70 Å.", "largest_moments_μB": ["N 0.46", "W 0.09", "W 0.09", "N 0.09", "N 0.09", "N 0.08"], "Bader_charges_e": ["N -1.02"], "one_electron_levels_in_the_gap_eV": {"HSE06": ["1.50: down, empty, 75% on N, 21% on W"], "r²SCAN+rVV10 with spin–orbit coupling": ["0.89: empty", "2.15 (×2): empty"]}, "nearest_atoms": ["N 0.00 0.00 -2.22", "N -0.02 0.49 -1.04", "Si -0.02 0.66 -3.73", "N 1.56 -0.17 -3.90", "N -1.60 -0.17 -3.88", "Si 1.37 -1.73 -2.97", "Si -1.43 -1.74 -2.97", "N 1.40 -1.83 -1.19", "N -1.45 -1.83 -1.20", "W -0.02 -1.08 0.18", "N -0.02 2.38 -3.65", "N -0.02 -2.65 -3.47", "N 2.81 0.63 -1.30", "W 1.43 1.47 0.03", "Si 2.87 0.66 -3.08", "W -1.48 1.47 0.03", "N -2.86 0.63 -1.29", "Si -2.92 0.66 -3.07"], "next_states_found": [{"higher_by_eV": {"HSE06": 0.19}, "net_spin_μB": 1, "structure": "One N lies 1.57 Å from the sheet's middle plane, with 1 N at 1.34 Å, 1 Si at 1.88 Å and 3 W at 1.93 and 2.76 (×2) Å. Of the host's atoms, these have drawn apart: N–W from 2.08 to 2.78 Å."}, {"higher_by_eV": {"HSE06": 0.59}, "net_spin_μB": 1, "structure": "One N lies 2.27 Å from the sheet's middle plane, with 1 N at 1.36 Å, 3 Si at 1.68 and 2.01 (×2) Å and 1 W at 2.63 Å. Of the host's atoms, these have drawn apart: N–Si from 1.73 to 2.64 Å."}]}, {"charge": -1, "method": "HSE06", "net_spin_μB": 0, "structure": "One N lies 2.28 Å from the sheet's middle plane, with 1 N at 1.36 Å, 3 Si at 1.68 and 2.01 (×2) Å and 1 W at 2.63 Å. Of the host's atoms, these have drawn apart: N–Si from 1.73 to 2.64 Å.", "Bader_charges_e": ["N -1.52"], "one_electron_levels_in_the_gap_eV": {"HSE06": [], "r²SCAN+rVV10 with spin–orbit coupling": ["0.10 (×2): filled"]}, "charge_correction_eV": 1.14, "nearest_atoms": ["N 0.00 0.00 -2.31", "N 0.00 0.65 -1.11", "Si 0.00 0.87 -3.74", "Si 1.33 -1.38 -2.90", "Si -1.33 -1.38 -2.90", "N 1.62 0.12 -4.01", "N -1.62 0.12 -4.01", "N 1.44 -1.63 -1.14", "N -1.44 -1.63 -1.14", "N 0.00 -2.38 -3.44", "W 0.00 -0.86 0.18", "N 0.00 2.60 -3.61", "N 2.84 0.84 -1.33", "N -2.84 0.84 -1.33", "Si 2.89 0.91 -3.13", "Si -2.89 0.91 -3.13", "W 1.44 1.67 -0.01", "W -1.45 1.67 -0.01"], "next_states_found": [{"higher_by_eV": {"HSE06": 0.62}, "net_spin_μB": 0, "structure": "One N lies 2.19 Å from the sheet's middle plane, in line with a site of W along the normal, with 3 Si at 1.74 Å and 1 W at 2.06 Å."}]}, {"charge": -2, "method": "HSE06", "net_spin_μB": 1, "structure": "One N lies 2.22 Å from the sheet's middle plane, in line with a site of W along the normal, with 3 Si at 1.72 Å and 1 W at 2.07 Å.", "largest_moments_μB": ["N 0.10", "N 0.10", "N 0.10", "N 0.10", "W -0.07", "W 0.06", "W 0.06"], "Bader_charges_e": ["N -2.08"], "one_electron_levels_in_the_gap_eV": {"HSE06": ["1.44: up, filled, 54% on N, 41% on W, 5% on Si", "2.15: down, empty, 50% on N, 45% on W, 5% on Si"], "r²SCAN+rVV10 with spin–orbit coupling": ["0.01: filled", "0.04: filled", "0.08: filled", "1.34: filled", "1.68: empty"]}, "charge_correction_eV": 4.61, "nearest_atoms": ["N 0.00 0.00 -2.27", "Si 0.00 1.55 -3.03", "Si 1.34 -0.78 -3.03", "Si -1.34 -0.78 -3.03", "W 0.00 0.00 -0.20", "N 0.00 1.92 -1.24", "N 1.66 -0.96 -1.24", "N -1.66 -0.96 -1.24", "N 1.58 0.91 -3.72", "N -1.58 0.91 -3.72", "N 0.00 -1.82 -3.72"]}], "lowest_neutral_shapes_of_the_search": [{"method": "r²SCAN+rVV10, roughly, in the small cell", "above_the_lowest_eV": 0.0, "net_spin_μB": 1, "structure": "One N lies 2.20 Å from the sheet's middle plane, with 1 N at 1.28 Å, 1 Si at 1.65 Å and 1 W at 2.64 Å. Of the host's atoms, these have drawn apart: N–Si from 1.73 to 2.70 Å."}, {"method": "r²SCAN+rVV10, roughly, in the small cell", "above_the_lowest_eV": 0.2, "net_spin_μB": 1, "structure": "One N lies 1.58 Å from the sheet's middle plane, with 1 N at 1.34 Å, 1 Si at 1.89 Å and 3 W at 1.93 and 2.77 (×2) Å. Of the host's atoms, these have drawn apart: N–W from 2.09 to 2.78 Å."}, {"method": "r²SCAN+rVV10, roughly, in the small cell", "above_the_lowest_eV": 1.02, "net_spin_μB": 1, "structure": "One N lies 2.13 Å from the sheet's middle plane, in line with a site of W along the normal, with 3 Si at 1.79 (×2) and 1.83 Å and 1 W at 2.04 Å."}, {"method": "r²SCAN+rVV10, roughly, in the small cell", "above_the_lowest_eV": 1.2, "net_spin_μB": 1, "structure": "One Si lies 1.27 Å outwards and 0.09 Å sideways from a site of Si, with 3 N at 1.78 and 1.81 (×2) Å. From it, that site's other neighbours are 1 N at 3.03 Å. One N lies 1.00 Å inwards and 1.14 Å sideways from a site of Si, with 1 N at 1.32 Å, 2 Si at 2.01 Å and 1 W at 2.10 Å."}], "the_same_neutral_atoms_as_another_defect": {"lower_by_eV": {"HSE06": 1.49, "r²SCAN+rVV10": 1.41}, "method": "HSE06", "net_spin_μB": 1, "structure": "One N lies 1.21 Å beyond the sheet's outer plane of atoms, with 1 N at 1.49 Å and 1 Si at 1.83 Å."}, "run_times": ["r²SCAN+rVV10 single point in our DFT code (112 atoms): 21 s on 4 vCPUs (AMD EPYC).", "r²SCAN+rVV10 rough relaxations of the search, up to eight in turn, in our DFT code, 21 runs (113 atoms): 92 to 2,563 s each on 4 vCPUs (AMD EPYC, Intel Xeon).", "relaxations with a learned potential, and not DFT (113 atoms): 12 s on one shared H100.", "relaxations with the learned potential PET-MAD, and not DFT (113 atoms): 842 s on 16 vCPUs (AMD EPYC).", "r²SCAN+rVV10 single point in our DFT code, 6 runs (252 to 253 atoms): 49 to 325 s each on 16 vCPUs (AMD EPYC, Intel Xeon).", "r²SCAN+rVV10 relaxation in our DFT code, 15 runs (253 atoms): 70 to 599 s each on 16 vCPUs (AMD EPYC, Intel Xeon).", "HSE06 single point in our DFT code (252 atoms): 15 s on one H200.", "HSE06 relaxation in our DFT code, 15 runs (253 atoms): 13 to 108 s each on one H100.", "r²SCAN+rVV10 search for a lower electronic state in our DFT code, 6 runs (253 atoms): 261 to 708 s each on 16 vCPUs (AMD EPYC, Intel Xeon).", "HSE06 search for a lower electronic state in our DFT code, 6 runs (253 atoms): 49 to 64 s each on one H100.", "screened hybrid single point in our DFT code (252 atoms): 31 s on one H200.", "screened hybrid single point with a search for a lower electronic state in our DFT code, 4 runs (253 atoms): 54 to 167 s each on one H100.", "rev-vdW-DF2 single point in our DFT code (252 atoms): 57 s on 16 vCPUs (AMD EPYC).", "rev-vdW-DF2 relaxation with a search for a lower electronic state in our DFT code, 4 runs (253 atoms): 220 to 1,100 s each on 16 vCPUs (Intel Xeon).", "r²SCAN+rVV10 spin–orbit single point in our DFT code (252 atoms): 18 s on one H200.", "r²SCAN+rVV10 spin–orbit single point with a search for a lower electronic state in our DFT code, 4 runs (253 atoms): 25 to 64 s each on one H100."]}